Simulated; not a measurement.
{"series": "Ions by the loss of CO from MBr3(CO), in the gas", "what_changes": "the central atom, M", "about": "These values are gathered from the members' own records, and the series may have further members that aren't given here. A pair of members is compared in the methods that have both. The methods disagree on it if two put it in opposite orders, each by more than any stated margin, and it's otherwise too close to tell if one is within that margin. Signs are counted likewise. A percentage is null where the mean size is within the margin. Agreement between methods doesn't show that they're right.", "quantities": [{"quantity": "the threshold at 0 K of dissociative ionisation, in eV", "methods_and_checks": ["A threshold is the least energy that an electron has to bring for the parts at rest, with no barrier or resonance calculated, and a negative one means that the step gives out energy. Single points in PySCF, in a triple-zeta basis with diffuse functions (quadruple zeta for CCSD(T)), on ωB97X-D3(BJ) structures, with a shared spin–orbit shift and, unless the value is vertical, zero-point energy. A member may never have been made. Each ion has the lowest form that any start reached. Other isomers weren't searched for, and may lie lower. The check that follows covers only the members that are marked as within it. On 16 measured thresholds of dissociative ionisation (of halomethanes, three hydrides and three carbonyls), ωB97M-V is off by a mean of 0.25 eV (2.1%), which passes the limit of 3% that was set beforehand, as do its trends."], "members": [{"member": "e⁻ + BBr3(CO) → BBr3⁺ + CO + 2 e⁻", "ωB97M-V": 10.37, "PBE0-D3(BJ)": 10.46, "r²SCAN-D4": 10.4, "B2GP-PLYP-D3(BJ)": 10.39, "CCSD(T)": 10.45}, {"member": "e⁻ + AlBr3(CO) → AlBr3⁺ + CO + 2 e⁻", "ωB97M-V": 10.87, "PBE0-D3(BJ)": 10.8, "r²SCAN-D4": 10.79, "B2GP-PLYP-D3(BJ)": 10.89, "CCSD(T)": 10.99}, {"member": "e⁻ + GaBr3(CO) → GaBr3⁺ + CO + 2 e⁻", "ωB97M-V": 10.62, "PBE0-D3(BJ)": 10.51, "r²SCAN-D4": 10.51, "B2GP-PLYP-D3(BJ)": 10.65, "CCSD(T)": 10.72}, {"member": "e⁻ + InBr3(CO) → InBr3⁺ + CO + 2 e⁻", "ωB97M-V": 10.47, "PBE0-D3(BJ)": 10.33, "r²SCAN-D4": 10.33, "B2GP-PLYP-D3(BJ)": 10.47, "CCSD(T)": 10.56}], "agreement": {"margin": 0.05, "all methods": {"on_each_member's_sign": {"agree": 4, "disagree": 0}, "on_each_pair's_order": {"agree": 4, "disagree": 1, "too_close_to_tell": 1}}, "PBE0-D3(BJ) against ωB97M-V": {"on_each_member's_sign": {"agree": 4, "disagree": 0}, "on_each_pair's_order": {"agree": 4, "disagree": 1, "too_close_to_tell": 1}, "mean_difference": -0.0575, "mean_absolute_difference_as_percent_of_the_mean_size": 1.0, "mean_absolute_difference_in_changes_between_members_as_percent_of_their_mean_size": 44.2}, "r²SCAN-D4 against ωB97M-V": {"on_each_member's_sign": {"agree": 4, "disagree": 0}, "on_each_pair's_order": {"agree": 5, "disagree": 1}, "mean_difference": -0.075, "mean_absolute_difference_as_percent_of_the_mean_size": 0.9, "mean_absolute_difference_in_changes_between_members_as_percent_of_their_mean_size": 32.7}, "B2GP-PLYP-D3(BJ) against ωB97M-V": {"on_each_member's_sign": {"agree": 4, "disagree": 0}, "on_each_pair's_order": {"agree": 6, "disagree": 0}, "mean_difference": 0.0175, "mean_absolute_difference_as_percent_of_the_mean_size": 0.2, "mean_absolute_difference_in_changes_between_members_as_percent_of_their_mean_size": 5.5}, "CCSD(T) against ωB97M-V": {"on_each_member's_sign": {"agree": 4, "disagree": 0}, "on_each_pair's_order": {"agree": 6, "disagree": 0}, "mean_difference": 0.0975, "mean_absolute_difference_as_percent_of_the_mean_size": 0.9, "mean_absolute_difference_in_changes_between_members_as_percent_of_their_mean_size": 7.9}}}, {"quantity": "the threshold at 0 K of dissociative attachment, with the electron on what remains, in eV", "methods_and_checks": ["A threshold is the least energy that an electron has to bring for the parts at rest, with no barrier or resonance calculated, and a negative one means that the step gives out energy. Single points in PySCF, in a triple-zeta basis with diffuse functions (quadruple zeta for CCSD(T)), on ωB97X-D3(BJ) structures, with a shared spin–orbit shift and, unless the value is vertical, zero-point energy. A member may never have been made. Each ion has the lowest form that any start reached. Other isomers weren't searched for, and may lie lower. Thresholds of attachment aren't checked against measurements."], "members": [{"member": "e⁻ + BBr3(CO) → BBr3⁻ + CO", "ωB97M-V": -0.79, "PBE0-D3(BJ)": -0.7, "r²SCAN-D4": -0.77, "B2GP-PLYP-D3(BJ)": -0.79, "CCSD(T)": -0.92}, {"member": "e⁻ + AlBr3(CO) → AlBr3⁻ + CO", "ωB97M-V": -1.01, "PBE0-D3(BJ)": -1.09, "r²SCAN-D4": -1.1, "B2GP-PLYP-D3(BJ)": -1.02, "CCSD(T)": -1.08}, {"member": "e⁻ + GaBr3(CO) → GaBr3⁻ + CO", "ωB97M-V": -1.79, "PBE0-D3(BJ)": -1.75, "r²SCAN-D4": -1.82, "B2GP-PLYP-D3(BJ)": -1.68, "CCSD(T)": -1.73}, {"member": "e⁻ + InBr3(CO) → InBr3⁻ + CO", "ωB97M-V": -2.14, "PBE0-D3(BJ)": -2.14, "r²SCAN-D4": -2.21, "B2GP-PLYP-D3(BJ)": -2.09, "CCSD(T)": -2.13}], "agreement": {"margin": 0.05, "all methods": {"on_each_member's_sign": {"agree": 4, "disagree": 0}, "on_each_pair's_order": {"agree": 6, "disagree": 0}}, "PBE0-D3(BJ) against ωB97M-V": {"on_each_member's_sign": {"agree": 4, "disagree": 0}, "on_each_pair's_order": {"agree": 6, "disagree": 0}, "mean_difference": 0.0125, "mean_absolute_difference_as_percent_of_the_mean_size": 3.7, "mean_absolute_difference_in_changes_between_members_as_percent_of_their_mean_size": 11.4}, "r²SCAN-D4 against ωB97M-V": {"on_each_member's_sign": {"agree": 4, "disagree": 0}, "on_each_pair's_order": {"agree": 6, "disagree": 0}, "mean_difference": -0.0425, "mean_absolute_difference_as_percent_of_the_mean_size": 3.7, "mean_absolute_difference_in_changes_between_members_as_percent_of_their_mean_size": 7.7}, "B2GP-PLYP-D3(BJ) against ωB97M-V": {"on_each_member's_sign": {"agree": 4, "disagree": 0}, "on_each_pair's_order": {"agree": 6, "disagree": 0}, "mean_difference": 0.0375, "mean_absolute_difference_as_percent_of_the_mean_size": 3.0, "mean_absolute_difference_in_changes_between_members_as_percent_of_their_mean_size": 8.5}, "CCSD(T) against ωB97M-V": {"on_each_member's_sign": {"agree": 4, "disagree": 0}, "on_each_pair's_order": {"agree": 6, "disagree": 0}, "mean_difference": -0.0325, "mean_absolute_difference_as_percent_of_the_mean_size": 4.7, "mean_absolute_difference_in_changes_between_members_as_percent_of_their_mean_size": 13.5}}}]}